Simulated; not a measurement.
{"formula": "BaNiCuSi", "space_group": "P-6m2", "property": "electric field gradients and quadrupole couplings", "method": {"name": "r²SCAN", "program": "our DFT code", "known_error": "In our tests on 74 crystals, 83 quadrupole couplings of various elements lay typically 10% from the measured ones, and within 25% four times in five, though small ones can be far off."}, "notes": ["The gradients are for atoms at rest. Vzz is the tensor's principal value of largest size. A coupling is the size of eQVzz/h, for the isotope's tabulated quadrupole moment Q (Stone, IAEA, INDC(NDS)-0833, 2021). A site's number counts its element's sites in the structure's order.", "The gradient at Ni is less sure than the known error says. In our repeats of gradients over 0.3 × 10²¹ V/m² that passed our other checks, our DFT code's and VASP's sizes differed by over a quarter at 17 of 48 sites of Ni and 12 of 44 of Ir, against 4% of all others."], "caution": "Some of these results are doubtful; see the notes after them.", "structure": {"cell": {"a": 4.097, "c": 11.249}, "sites": [["Ba", "1a", 0, 0, 0], ["Ba", "1d", "1/3", "2/3", 0.5], ["Ni", "2g", 0, 0, 0.2754], ["Cu", "2h", "1/3", "2/3", 0.2187], ["Si", "2i", "2/3", "1/3", 0.2565]], "relaxed_in": "r²SCAN", "starting_structure": "a calculated one from the Open Quantum Materials Database"}, "values": {"sites": {"Ba1": {"Vzz_1e21_V_per_m2": -23.1, "asymmetry": 0.0, "isotope": "137Ba", "quadrupole_coupling_size_MHz": 132, "highest_NQR_line_MHz": 65.8}, "Ba2": {"Vzz_1e21_V_per_m2": -21.0, "asymmetry": 0.0, "isotope": "137Ba", "quadrupole_coupling_size_MHz": 120, "highest_NQR_line_MHz": 60.0}, "Ni": {"Vzz_1e21_V_per_m2": 4.58, "asymmetry": 0.0, "isotope": "61Ni", "quadrupole_coupling_size_MHz": 18.0, "highest_NQR_line_MHz": 8.98}, "Cu": {"Vzz_1e21_V_per_m2": 7.61, "asymmetry": 0.0, "Vzz_axis": "along c", "isotope": "63Cu", "quadrupole_coupling_size_MHz": 40.5, "highest_NQR_line_MHz": 20.2}, "Si": {"Vzz_1e21_V_per_m2": 3.85, "asymmetry": 0.0}}}, "ground_state": {"method": "r²SCAN", "program": "our DFT code", "energy_above_hull_meV_per_atom": 38, "magnetic_order": "none"}, "notes_on_the_results": {"notes": ["By Löwdin's projections, Cu's d orbitals hold 9.71 electrons, and dxy + dx²−y² − (dxz + dyz)/2 − dz² is −0.06, with z along the axis of Vzz. These counts move charge from anions to cations, so they compare only between sites with like neighbours, and to about 0.03 electron. A positive imbalance makes Vzz more positive, but uneven p orbitals, which aren't counted, often outweigh it.", "At Ba1, Ba2, Ni and Si, a coarser mesh of k-points may change the gradient by up to a quarter, or by 0.04 × 10²¹ V/m² where it is small."]}, "run_times": {"this_property": ["Our DFT code, r²SCAN single point with electric field gradients (8 atoms, 3,200 k-points): 48 s on 16 vCPUs (Intel Xeon).", "Our DFT code, r²SCAN single point with electric field gradients (8 atoms, 1,536 k-points): 78 s on 4 vCPUs (Intel Xeon).", "Our DFT code, r²SCAN single point (8 atoms, 720 k-points): 57 s on 4 vCPUs (Intel Xeon).", "Together these used 22 vCPU-minutes."]}}